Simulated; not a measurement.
{"formula": "K2BiNpS4", "space_group": "P2/m", "property": "Mössbauer parameters", "of": {"nucleus": "237Np"}, "method": {"name": "r²SCAN+rVV10", "program": "dft", "known_error": "In our tests its isomer shifts missed 6 measured ones by 6 mm/s on average, of a range of 92."}, "notes": ["The parameters are for atoms at rest. They are calculated with harder PAW data than usual. Velocities are for the γ ray of 59.54 keV. The coupling is eQVzz, for the ground level's tabulated quadrupole moment Q of +3886 mb (Stone, IAEA, INDC(NDS)-0833, 2021).", "The isomer shift is against NpAl₂, from the density at the nucleus by a straight line that is fitted to the measured shifts of 6 sites. So few sites, of which only one is in a metal, make the known error itself unsure. The one of Np(VI) was missed by 16 mm/s when it was left out of the fit. We haven't compared this nucleus's calculated couplings with measured ones.", "Spin–orbit coupling is left out, which can move the gradients at and beside Bi and Np. In our tests it moved some heavy elements' by next to nothing, and Bi's in Bi₂Se₃ by over half.", "The gradients are those of the magnetic state, whose order, uneven filling of the orbitals or slight distortion can give a site a gradient or an asymmetry that the structure's symmetry forbids.", "The remaining notes are on the crystal's structure and ground state.", "A partly filled 5f shell has several states in r²SCAN, and a calculation can end in one that is up to 0.1 eV per atom above the lowest, with another gap and another ranking of the magnetic orders.", "The ground state's moments on neptunium are the spins alone, without the orbital moments that spin–orbit coupling brings. The real moments on neptunium, and their order, may be quite different, or they may vanish.", "r²SCAN puts the filled 5f levels of neptunium too high and the empty ones too low, so the real gap may be much wider than r²SCAN's.", "The ground state's two gaps alone don't show whether spin–orbit coupling has inverted the bands.", "With spin–orbit coupling a gap in r²SCAN+rVV10 is usually too narrow, unless the bands are inverted, so it needn't be nearer the real one than the gap without.", "r²SCAN+rVV10 can choose the wrong magnetic order, or give one to a crystal that really has none."], "structure": {"cell": {"a": 7.167, "b": 4.136, "c": 7.661, "beta": 108.08}, "sites": [["K", "1a", 0, 0, 0], ["K", "1e", 0.5, 0.5, 0], ["Bi", "1f", 0, 0.5, 0.5], ["Np", "1g", 0.5, 0, 0.5], ["S", "2m", 0.2392, 0, 0.7118], ["S", "2n", 0.2652, 0.5, 0.2894]], "relaxed_in": "r²SCAN+rVV10", "starting_structure": "a calculated one from the Alexandria database"}, "values": {"sites": {"Np": {"isomer_shift_mm_per_s": 22, "quadrupole_coupling_mm_per_s": null}}}, "ground_state": {"method": "r²SCAN+rVV10", "program": "dft", "energy_above_hull_meV_per_atom": 0, "magnetic_order": "antiferromagnetic"}, "notes_on_the_results": {"notes": ["At Np the calculation gives a quadrupole coupling eQVzz of +16.75 mm/s, from Vzz = +8.56 at 52° to its shortest bond (to S) and η = 0.45, with Vzz in 10²¹ V/m².", "No quadrupole coupling is given as a value, since the f shell may be partly filled, and this calculation can't be relied on for which of its orbitals are filled.", "No hyperfine field is given, since at Np it usually comes mostly from the 5f electrons' orbital moment, which needs spin–orbit coupling."]}, "run_times": {"this_property": ["r²SCAN+rVV10 single point with electric field gradients (16 atoms, 100 k-points, spin-polarised, 800 eV cutoff): 4.1 min on 16 vCPUs (Intel Xeon)."]}}